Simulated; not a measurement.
{"property": "capture of carriers at a defect's level", "host": "β-Ga₂O₃", "formula": "Ga2O3", "space_group": "C2/m", "defect": "Li on a site of Ga next to Zr on a site of Ga", "symbol": "Li_Ga–Zr_Ga", "level": "(0/-1)", "lies_on": "site 2 of Ga's 2 kinds (6 O at a mean 2.00 Å in the crystal) and site 2 of Ga's 2 kinds (6 O at a mean 2.00 Å in the crystal)", "series": ["Capture at the levels of Li_Ga–Zr_Ga in β-Ga₂O₃", "Capture at the (0/-1) level of Li_Ga in β-Ga₂O₃, alone and with a neighbouring defect", "Capture at the (0/-1) level of Zr_Ga in β-Ga₂O₃, alone and with a neighbouring defect"], "method": "Every value is calculated by DFT, and not measured, in our plane-wave PAW DFT code. Each is under its method's name: the screened hybrid HSE06; DD-r²SCAN, which is r²SCAN with a share of 1/ε∞ = 0.265 of unscreened exact exchange; the middle-range hybrid HISS; or plain r²SCAN, whose gap is too narrow. The cell has 170 sites, on r²SCAN's lattice, with one mean-value k-point and smooth cutoffs centred on 510 eV (HSE06 and HISS) and 540 eV (DD-r²SCAN and r²SCAN). Each charge's start came from a search of many sites, shapes and spins in r²SCAN and HSE06, on an earlier build. HSE06 relaxed those starts. To find two states that a downhill path joins, one charge's structure is then given the other charge and relaxed. Each method relaxed both states at those spins, and followed each along the line through the minima, with closed shells kept unpolarised. Lower electronic states were searched for at both minima's structures, and not at the other points. The points take a looser SCF tolerance than the default, which moved a test's energy by under 0.2 meV. Where the carrier leaves its orbital on the defect, the difference of the two curves is extended as a straight line. Levels have Kumagai and Oba's correction (Phys. Rev. B 89, 195205), and count from that method's own band edges. The ions beyond the cell are added, as a second vibration that a point charge displaces, to the relaxation energies, Huang–Rhys factors, light, barriers and cross-sections. Cross-sections follow Alkauskas, Yan and Van de Walle (Phys. Rev. B 90, 075202), on each method's anharmonic curves. All take HSE06's electron–phonon coupling with the bands within 26 meV of the edge, uncorrected for the cell's charge, and a point charge's Sommerfeld factor at HSE06's harmonic mean mass. That analysis is by our own code. There is no spin–orbit coupling, dispersion term, vibrational entropy or narrowing of the gap by vibrations.", "lab_check": {"result": "This kind missed most of the marks that were set before it was compared with measurements. Only its levels passed. The figures are HSE06's, mostly for Si, Ge and GaN, and no gate oxide or silicon nitride was checked.", "levels": "Passed in HSE06 and DD-r²SCAN, and missed in the other two. 55 of 57 were found, and missed by 0.13 eV on average (10% of the gap), and by up to 0.67. DD-r²SCAN's missed by 0.13, HISS's by 0.18 and r²SCAN's by 0.28. Differences within a host missed by 0.14 eV, which is 90% of their mean size, though those over 0.2 eV had the right sign in 93% of pairs. The only three in oxides (Ga₂O₃ and ZnO) were all about 0.4 eV too shallow (34 to 71% of their depth). HSE06's gaps of GaN and AlN are 8% too narrow, and the other hybrids' 5 to 16% too wide. Oxides' gaps may be further off.", "relaxation_energies": "Missed. 20 were too large by 0.17 eV on average (53% of the measured mean), as an offset and not a factor, and the other hybrids' were larger still. In GaN about 0.07 eV of that comes from how the measured ones are defined. Changes within a host were good to 28%, and those over 0.1 eV had the right sign in 96% of pairs. Ten phonon energies were 37% too low, largely as they leave out the ions beyond the cell.", "light": "Missed. All 16 energies were too low, by 0.45 eV on average (17%; DD-r²SCAN's missed by 12% and HISS's by 11%) and by up to 1.3 in ZnO, though changes over 0.2 eV within a host all had the right sign. Ten widths in GaN were within 11% on average, but their order was unreliable.", "cross_sections": "Missed badly. 30 of 44 got a value. The 16 that release under three times their relaxation energy were off by a median factor of 10, and by up to 10⁵. The other 14 were off by a median factor of about 6,000, and by up to 10¹⁰ or more, nearly all too low, as were all 7 at attractive centres.", "barriers": "Missed. The cross-sections' own had a value for only 11, which missed by 0.02 eV on average, or as much as their size. Of the 16 classical barriers on the curves, 8 were under 0.1 eV, and the rest were 0.12 to 2.3 eV. So a high barrier or a small cross-section here doesn't show that the real capture is slow."}, "known_error": "A random sample, of 69 levels of 25 defects, was repeated in HSE06 in a cell about twice as large, at one k-point. In gaps over 2 eV the levels moved by 0.3% of the gap on average, the relaxation energies by 1.5% of their mean and the barriers by 5% of theirs. In narrower gaps those were 1.3%, 7% and 27%, the last mostly in a few cases. Cross-sections typically moved under twofold, but at worst by over 10⁵ (in Ge). By the later, fuller set of those repeats, about one in nine distances between the minima, and one in seven Huang–Rhys factors, moved by 10% or more. Searching 26 crossings in all coordinates changed their barriers by about 20% of their mean, and lowered 5 by over 0.1 eV. In a small cell, VASP's HSE06 repeated 172 sums of the two relaxation energies to 0.3% of their mean in the wider gaps, and to 0.5% in the narrower. In one more it ended in another electronic state, and was 55% higher. A barrier that rests on an extended curve is rough. Searching 61 defects again, with three times the random moves, found a lower state at 7 of their 183 stable charges (4%).", "definitions": "Q is the mass-weighted distance along the straight line from the higher charge's minimum (x = 0) to the lower's (x = 1). A charge's relaxation energy is its energy at the other's structure above its own minimum. Its phonon energy is from the cell's curvature along Q about that minimum, and its Huang–Rhys factor counts the phonons in its relaxation. A barrier on the curves is the least classical energy at which the two states meet, with the carrier at its band's edge. Tunnelling or a crossing off the line can make a real activation energy far lower, and a repulsive centre's field adds to it. Marcus's is (released − λ)²/4λ, for the mean relaxation energy λ, where the two are within twofold. A capture is inverted if it releases more than the final charge's relaxation energy. Light's energies are vertical ones, between the level and that band's edge. They're given where they lie in the gap and both charges keep the carrier on the defect, and don't show that it glows. A width is at half height, for a Gaussian. It takes one vibration along the line for all those in the cell, and so is narrower than they would give wherever soft and stiff ones both take part. A cross-section is for direct capture by many phonons alone, into one final structure, and is the coefficient over √(3kT/m), with the density-of-states mass. It leaves out capture through excited or hydrogen-like states, other vibrations, Auger capture and light, so a real one can be far larger. The carrier is taken to be in its band, though many oxides trap holes by themselves. A host's atom between the sites, with an empty site beside it, has sometimes just swung aside by about 1 Å, with its bonds whole. A small v is a vacancy.", "notes_with_values_in_HSE06_unless_they_name_another_method": ["In this host HSE06 traps a hole with no defect, about 0.24 eV from its band's edge. So a defect binds one only by as much as its level is deeper than that.", "Some of these results are doubtful; see the notes after them."], "band_gap_eV": {"HSE06": 4.21, "DD-r²SCAN": 5.54, "HISS": 5.39, "r²SCAN": 3.02}, "level_above_valence_band_eV": {"HSE06": 1.15, "DD-r²SCAN": 1.96, "HISS": 1.8, "r²SCAN": 0.42}, "distance_between_the_minima_u½Å": {"HSE06": 2.63, "DD-r²SCAN": 2.7, "HISS": 2.75, "r²SCAN": 1.5}, "longest_move_of_an_atom_Å": {"HSE06": 0.22, "DD-r²SCAN": 0.23, "HISS": 0.23, "r²SCAN": 0.11}, "part_of_each_relaxation_energy_from_ions_beyond_the_cell_eV": 0.3, "states": [{"charge": 0, "net_spin_μB": 1, "structure_in_HSE06": "One Zr lies on a 6-fold site of Ga, with 6 O at 1.93 to 2.27 Å. One Li lies on a 6-fold site of Ga, with 6 O at 1.98 to 2.16 Å. Those two atoms are 2.97 Å apart.", "relaxation_is_a_rough_one_from_an_extended_curve_in": "r²SCAN", "relaxation_energy_eV": {"HSE06": 0.99, "DD-r²SCAN": 1.31, "HISS": 1.41, "r²SCAN": 0.5}, "phonon_energy_meV": {"HSE06": 32, "DD-r²SCAN": 34, "HISS": 34, "r²SCAN": 29}, "Huang_Rhys_factor": {"HSE06": 25.0, "DD-r²SCAN": 34.0, "HISS": 36.0, "r²SCAN": 11.0}}, {"charge": -1, "net_spin_μB": 0, "structure_in_HSE06": "One Zr lies on a 6-fold site of Ga, with 6 O at 1.93 to 2.27 Å. One Li lies on a 6-fold site of Ga, with 6 O at 1.94 to 2.39 Å. Those two atoms are 3.06 Å apart.", "relaxation_energy_eV": {"HSE06": 1.36, "DD-r²SCAN": 1.47, "HISS": 1.53, "r²SCAN": 0.67}, "phonon_energy_meV": {"HSE06": 38, "DD-r²SCAN": 39, "HISS": 40, "r²SCAN": 38}, "Huang_Rhys_factor": {"HSE06": 32.0, "DD-r²SCAN": 34.0, "HISS": 35.0, "r²SCAN": 14.0}}], "electron_capture": {"reaction": "Li_Ga–Zr_Ga(0) + e⁻ → Li_Ga–Zr_Ga(-1)", "centre": "neutral", "energy_released_eV": {"HSE06": 3.06, "DD-r²SCAN": 3.58, "HISS": 3.59, "r²SCAN": 2.6}, "Marcus's_barrier_eV": {"HSE06": 0.76, "DD-r²SCAN": 0.86, "HISS": 0.77, "r²SCAN": 1.73}, "emitted_light_eV": {"HSE06": 1.7, "DD-r²SCAN": 2.11, "HISS": 2.06, "r²SCAN": 1.93}, "its_width_at_0_K_eV": {"HSE06": 0.58, "DD-r²SCAN": 0.6, "HISS": 0.61, "r²SCAN": 0.48}, "absorbed_light_that_frees_the_carrier_eV": {"HSE06": 4.05, "DD-r²SCAN": 4.89, "HISS": 5.0}, "direct_multiphonon_cross_section_at_300_K_cm²": {"HSE06": 6.4e-23, "DD-r²SCAN": "under 1e-24", "HISS": "under 1e-24", "r²SCAN": "under 1e-24"}, "in_HSE06": {"coupling_eV_per_u½Å": 0.0046, "coupling_taken_at": "Li_Ga–Zr_Ga(0)", "Sommerfeld_factor_at_300_K": 1.0, "coefficient_at_300_K_cm³_per_s": 1.4e-15, "cross_section_cm²": {"150 K": 3.9e-24, "450 K": 7.6e-22}, "its_activation_energy_near_300_K_eV": 0.15}}, "hole_capture": {"reaction": "Li_Ga–Zr_Ga(-1) + h⁺ → Li_Ga–Zr_Ga(0)", "centre": "attractive", "energy_released_eV": {"HSE06": 1.15, "DD-r²SCAN": 1.96, "HISS": 1.8, "r²SCAN": 0.42}, "barrier_rests_on_an_extended_curve_in": "HSE06, DD-r²SCAN, HISS and r²SCAN", "barrier_on_the_curves_eV": {"HSE06": 0.0, "HISS": 0.03, "r²SCAN": 0.0}, "Marcus's_barrier_eV": {"HSE06": 0.0, "DD-r²SCAN": 0.06, "HISS": 0.02, "r²SCAN": 0.01}, "emitted_light_eV": {"HSE06": 0.16, "DD-r²SCAN": 0.65, "HISS": 0.39}, "its_width_at_0_K_eV": {"DD-r²SCAN": 0.52}, "absorbed_light_that_frees_the_carrier_eV": {"HSE06": 2.51, "DD-r²SCAN": 3.43, "HISS": 3.33, "r²SCAN": 1.09}, "doubts_on_the_cross_section": "A value over 1.1e-14 cm² passes what s-wave scattering allows at 300 K, so it only shows that the capture is very fast.", "direct_multiphonon_cross_section_at_300_K_cm²": {"HSE06": 8.9e-13, "DD-r²SCAN": 6.1e-14, "HISS": 3.9e-13, "r²SCAN": 3.5e-13}, "its_range_among_the_hybrids_in_decades": 1.2, "in_HSE06": {"coupling_eV_per_u½Å": 0.032, "coupling_taken_at": "Li_Ga–Zr_Ga(0)", "Sommerfeld_factor_at_300_K": 28.0, "coefficient_at_300_K_cm³_per_s": 5.4e-06, "cross_section_cm²": {"150 K": 1.9e-12, "450 K": 5.4e-13}, "its_activation_energy_near_300_K_eV": -0.03}}, "agreement_between_methods": {"the_level_lies": {"in the gap's lower half": "HSE06, DD-r²SCAN, HISS and r²SCAN"}, "the_lower_barrier_on_the_curves_is": {"the hole's": "HSE06, DD-r²SCAN, HISS and r²SCAN"}, "the_electron's_capture_is": {"inverted": "HSE06, DD-r²SCAN, HISS and r²SCAN"}, "the_hole's_capture_is": {"inverted": "HSE06, DD-r²SCAN and HISS", "not inverted": "r²SCAN"}, "range_of_λ_among_the_hybrids_as_percent_of_its_mean": 22}, "atoms_in_HSE06": {"orbital_that_takes_the_carrier": "By Löwdin's projections at x = 0.5 and one k-point, which can make like atoms differ, it has 73% on O8 (mostly p) and 6% on O2 (mostly p), and 2% on the half of the atoms that is furthest from the defect.", "bonds_and_near_distances_that_change_most_Å_from_0_to_-1": ["O4–Li1 2.150 → 2.392", "Ga1–O8 2.056 → 1.866", "O8–Li1 2.125 → 1.940", "Ga1–O13 2.006 → 2.159", "Ga2–O8 1.896 → 1.781", "O12–Ga3 2.094 → 2.028"], "columns": "atom | place at x = 0, in Å from the defect's middle | move to x = 1, in Å | moments at x = 0 and 1, in μB | Bader charges likewise", "nearest_atoms": ["Zr1 | 0.00 1.48 -0.09 | 0.00 -0.02 0.00 | 0.00 0.00 | 2.72 2.71", "Li1 | 0.00 -1.48 0.09 | 0.02 -0.12 -0.17 | 0.01 0.00 | 0.90 0.90", "O1 | 0.46 0.08 -1.33 | 0.01 0.00 -0.02 | 0.00 0.00 | -1.32 -1.32", "O2 | -1.91 -1.46 -0.42 | -0.03 0.03 0.02 | 0.03 0.00 | -1.33 -1.35", "O3 | -2.02 1.57 -0.40 | 0.00 0.00 -0.01 | 0.00 0.00 | -1.36 -1.36", "O4 | -0.13 0.15 1.49 | 0.00 0.03 0.02 | 0.00 0.00 | -1.37 -1.36", "O5 | 1.97 -1.45 0.74 | 0.00 0.01 0.02 | 0.00 0.00 | -1.36 -1.36", "O6 | 0.34 3.19 -1.23 | -0.01 -0.01 0.00 | 0.00 0.00 | -1.36 -1.36", "O7 | -0.14 -3.11 1.41 | 0.01 -0.01 0.02 | 0.01 0.00 | -1.35 -1.35", "O8 | 0.35 -3.07 -1.28 | 0.12 -0.03 0.04 | 0.84 0.00 | -0.78 -1.36", "O9 | 1.99 1.62 0.66 | 0.00 0.01 -0.01 | 0.00 0.00 | -1.37 -1.38", "O10 | -0.15 3.18 1.41 | 0.01 -0.01 -0.01 | 0.00 0.00 | -1.37 -1.38", "Ga1 | -0.02 -4.55 0.09 | 0.04 0.10 -0.13 | 0.01 0.00 | 2.05 2.05", "O11 | -2.47 -1.46 2.39 | -0.01 -0.01 0.01 | 0.00 0.00 | -1.34 -1.34", "Ga2 | -0.15 -2.99 -3.10 | 0.06 0.00 0.18 | 0.02 0.00 | 1.98 1.96", "O12 | 1.91 -4.51 0.64 | 0.02 -0.03 0.04 | 0.01 0.00 | -1.35 -1.35", "O13 | -0.15 -6.06 1.41 | 0.01 0.00 -0.02 | 0.00 0.00 | -1.35 -1.35", "Ga3 | 1.76 -6.02 2.08 | -0.01 0.01 -0.02 | 0.00 0.00 | 2.05 2.05"]}, "curves_in_HSE06": {"columns": "x | Q in u½Å | the cell's energy in eV above its own minimum, of Li_Ga–Zr_Ga(0) | of Li_Ga–Zr_Ga(-1). Brackets mark a point that the curve leaves out, as one charge's electrons are changing their state there or before it, and a dash one that wasn't obtained.", "points": ["-1.72 | -4.52 | 2.615 | 6.668", "-1.27 | -3.33 | 1.405 | 4.813", "-0.83 | -2.18 | 0.600 | 3.259", "-0.41 | -1.06 | 0.142 | 2.001", "0.00 | 0.00 | 0.000 | 1.060", "0.25 | 0.66 | 0.054 | 0.614", "0.50 | 1.31 | 0.210 | 0.281", "0.75 | 1.97 | 0.445 | 0.073", "1.00 | 2.63 | (0.694) | 0.000", "1.35 | 3.55 | (1.034) | 0.154", "1.69 | 4.43 | (1.551) | 0.617", "2.02 | 5.29 | – | 1.418", "2.35 | 6.17 | – | 2.620"]}, "repeats": {"HSE06_in_80_sites_at_one_k_point": {"note": "A relaxation energy is a rough one, from an extended curve.", "level_above_valence_band_eV": 1.12, "distance_u½Å": 2.61, "relaxation_energies_eV": [1.04, 1.35], "barriers_eV": {"electron": 0.55, "hole": 0.0}}}, "host_crystal": {"primitive_cell_Å": ["0.0000 3.0398 0.0000", "-1.3888 0.0000 5.6410", "6.1283 -1.5199 0.0022"], "supercell_matrix": [[-2, -2, -1], [-4, 1, 0], [1, -1, -2]], "nearest_image_Å": 12.6, "means_over_directions_in_r²SCAN": {"optical_permittivity": 3.78, "static_permittivity": 11.0, "mean_longitudinal_optical_phonon_meV": 80}, "masses_of_one_band_and_valley_in_HSE06": {"electron": {"density_of_states": 0.27, "harmonic_mean": 0.27}, "hole": {"density_of_states": 3.7, "harmonic_mean": 3.6}}}, "notes_on_the_results": {"notes_with_values_in_HSE06_unless_they_name_another_method": ["This Li_Ga–Zr_Ga(0) lies 0.04 eV above the lowest that was found at that charge, which lies on site 1 of Ga's 2 kinds (4 O at a mean 1.84 Å in the crystal) and site 2 of Ga's 2 kinds (6 O at a mean 2.00 Å in the crystal). The level between the two charges' lowest states, which needs a change of site, is at 1.19 eV from the valence band's edge.", "When the lowest Li_Ga–Zr_Ga(0) was given an electron, it relaxed to a state 0.18 eV above the lowest Li_Ga–Zr_Ga(-1), which lies on site 2 of Ga's 2 kinds (6 O at a mean 2.00 Å in the crystal) and site 2 of Ga's 2 kinds (6 O at a mean 2.00 Å in the crystal).", "In HSE06 the carrier changes its orbital on the defect between the minima. The curves keep to one orbital, so barriers beyond that change are less sure."]}, "run_times": ["HSE06 relaxation and search for lower electronic states in our DFT code, 4 runs (170 atoms): 24 to 53 s each on one H100.", "HSE06 in our DFT code: both charges' relaxations, the points of both curves, and the searches for lower electronic states, 2 runs (80 to 170 atoms): 92 to 209 s each on one H100.", "HSE06 relaxation of the perfect supercell, and band edges in the primitive cell, in our DFT code, 2 runs (80 to 170 atoms): 13 to 19 s each on one H200.", "HSE06 electron–phonon couplings with the band edges in our DFT code (170 atoms): 212 s on one H100.", "DD-r²SCAN in our DFT code: both charges' relaxations, the points of both curves, and the searches for lower electronic states (170 atoms): 274 s on one H100.", "DD-r²SCAN relaxation of the perfect supercell, and band edges in the primitive cell, in our DFT code (170 atoms): 17 s on one H200.", "HISS in our DFT code: both charges' relaxations, the points of both curves, and the searches for lower electronic states (170 atoms): 361 s on one H100.", "HISS relaxation of the perfect supercell, and band edges in the primitive cell, in our DFT code (170 atoms): 51 s on one H200.", "r²SCAN in our DFT code: both charges' relaxations, the points of both curves, and the searches for lower electronic states (170 atoms): 1,054 s on 32 vCPUs (AMD EPYC 9755).", "r²SCAN relaxation of the perfect supercell, and band edges in the primitive cell, in our DFT code (170 atoms): 20 s on 32 vCPUs (AMD EPYC)."]}